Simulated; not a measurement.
{"formula": "GeO2", "space_group": "P4_2/mnm", "property": "the elastic constants, and the bulk, shear and Young's moduli", "method": {"name": "small strains, starting from the crystal as relaxed in r²SCAN", "program": "VASP 6.6.1", "run_in": "r²SCAN", "as_run": ["VASP strained the relaxed crystal, in r²SCAN."], "in_general": "The cell is strained slightly along each independent direction, its atoms are relaxed, and the elastic constants are read from the stresses, in the ground state's own method and magnetic order. The moduli are Hill's means for a dense polycrystal at 0 K. They say how a perfect crystal gives at first, and nothing of when it yields or breaks. Our DFT code, VASP or ABINIT gives the forces and stresses, and our own scripts fit the constants to them. Outside our DFT code they also relax the atoms, and they correct VASP's stress for its cutoff."}, "notes": ["VASP strained the relaxed crystal, in r²SCAN."], "values": {"bulk_modulus_in_GPa": 250, "shear_modulus_in_GPa": 147, "Young's_modulus_in_GPa": 370}, "structure": {"cell": {"a": 4.416, "c": 2.877}, "sites": [["Ge", "2a", 0, 0, 0], ["O", "4f", 0.306, 0.306, 0]], "relaxed_in": "r²SCAN", "starting_structure": "a measured one from the Crystallography Open Database"}, "notes_on_the_results": {"notes": ["Elastic constants in GPa (atoms relaxed under strains of about 1%, x along a and y in the plane of a and b): C₁₁ = 325, C₁₂ = 187, C₁₃ = 178, C₃₃ = 580, C₄₄ = 158, C₆₆ = 263.", "A polycrystal, by Hill's mean: bulk modulus 250 GPa, shear modulus 147 GPa, Young's modulus 370 GPa, Poisson's ratio 0.25."]}, "run_times": {"this_calculation": ["The learned potential PET-OMat, finite-difference Hessian to precondition DFT's relaxation, 4 runs (6 atoms): 11 to 13 s each on 4 vCPUs (AMD EPYC), summing to 46 s.", "VASP, r²SCAN relaxation in a fixed cell for the elastic constants, 2 runs (6 atoms, 300 k-points, 4 steps): 96 to 97 s each on 16 vCPUs.", "VASP, r²SCAN relaxation in a fixed cell for the elastic constants, 2 runs (6 atoms, 300 k-points, 2 steps): 1.7 to 1.9 min each on 4 vCPUs (AMD EPYC).", "Together these used 69 vCPU-minutes."]}}